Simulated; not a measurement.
{"formula": "Sc2NiCu", "space_group": "Fm-3m", "property": "plasma frequency and Fermi velocity", "method": {"name": "r²SCAN", "program": "The DFT code and BoltzTraP2 26.3.1", "known_error": "In our tests on 28 metals, its plasma frequencies missed the measured ones by 13% in the median and were mostly too high, most of all in the magnets Fe and FeSn, at 1.7 and 2.6 times the measured."}, "notes": ["BoltzTraP2 interpolated the bands from 120 irreducible k-points. The sums over the Fermi surface are at 300 K, without spin–orbit coupling. The plasma frequency is Drude's, unscreened. All electrons are taken to have one mean free path λ, which isn't calculated. Correlations that make electrons heavier are left out."], "structure": {"cell": {"a": 6.381}, "sites": [["Sc", "8c", 0.25, 0.25, 0.25], ["Ni", "4a", 0, 0, 0], ["Cu", "4b", 0.5, 0.5, 0.5]], "relaxed_in": "r²SCAN", "starting_structure": "a calculated one from the Alexandria database"}, "values": {"plasma_frequency_eV": 5.71, "rms_fermi_velocity_1e5_m_per_s": 5.45, "resistivity_times_mean_free_path_1e-16_ohm_m2": 8.38}, "ground_state": {"method": "r²SCAN", "program": "dft", "energy_above_hull_meV_per_atom": 5, "magnetic_order": "none"}, "notes_on_the_results": {"notes": ["On their own k-mesh, these sums have 0.68 states per eV and atom at the Fermi level."]}, "run_times": {"this_property": ["r²SCAN single point with band energies, 3 runs (4 atoms, 9×9×9 k-mesh): from 6 s (bands at 47 k-points) to 9 s (bands at 320 k-points) on 4 vCPUs (AMD EPYC), summing to 22 s.", "BoltzTraP2, band interpolation and Boltzmann transport, 2 runs (4 atoms, 3 bands): 6 s (47 irreducible k-points) and 7 s (120 irreducible k-points) on 4 vCPUs (Intel Xeon).", "Together these used 2.3 vCPU-minutes."]}}